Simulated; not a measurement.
{"formula": "TlCrPa2O8", "space_group": "Cmmm", "property": "relaxed structure and formation energy", "method": {"name": "r²SCAN", "program": "dft", "known_error": "On compounds of Pa to Cm in our tests, with or without rVV10, it missed over 50 measured formation enthalpies by 0.07 to 0.08 eV per atom and 147 volumes by 2.2% on average. Its competing phases and elements may have used any of our builds. Put on one zero, their energies agreed within 0.13 meV per atom in nine of ten, but about one magnetic run in fifty ended in another state."}, "notes": ["A learned potential took the relaxation's first steps, and DFT finished it. No distortion of lower symmetry was looked for, except any that an order of spins or orbitals brings, so the crystal may be unstable against one.", "The values with spin–orbit coupling rest on a further run, with no atom moved and the spins started along c. All the others leave it out. With Pa to Cm we haven't tested the coupling's effect on the formation energy against measurement, and it can differ much between functionals and between programs.", "The hull is built from a list of measured and predicted phases of these elements, in the same method. Most of those were relaxed by a learned potential and then loosely by DFT, which in a few left the potential's cell as it was.", "In our tests the cohesive energies of 22 transition metals missed by 0.4 eV per atom on average, and a compound carries its elements' errors in proportion.", "In our tests the cohesive energies of Th to Cm missed by up to 1 eV per atom.", "Without spin–orbit coupling, which lowers free atoms of Tl, Pb, Bi and Po, the cohesive energy is too high.", "A label such as O1 counts that element's sites, in the structure's order.", "Our list of phases has no other structure of this formula, so none was compared.", "Few compounds of Pa have been made, so a missing competing phase is likelier than usual.", "Protactinium has no stable isotope, so this crystal is radioactive.", "Its gap is called direct or indirect in the zone of the magnetic cell, which is twice as large as the crystal's primitive cell and folds its bands.", "r²SCAN can choose the wrong magnetic order, or give one to a crystal that really has none."], "caution": "Some of these results are doubtful; see the notes after them.", "values": {"formation_energy_eV_per_atom": -2.824, "energy_above_hull_meV_per_atom": 144, "cohesive_energy_eV_per_atom": 6.24, "band_gap_eV": 1.48, "gap_is_direct": false, "least_direct_gap_eV": 1.5, "density_g_per_cm3": 8.55, "volume_Å3_per_atom": 13.7, "magnetic_order": "antiferromagnetic", "kind_of_order_is_decided_in_this_method": true, "net_moment_μB_per_formula_unit": 0.0, "formation_energy_with_spin_orbit_eV_per_atom": -2.834, "band_gap_with_spin_orbit_eV": 1.5, "dimensions_of_bonding": 3, "is_polar": false, "nearest_neighbours_Å": {"Cr–O": 2.02, "Pa–O": 2.11, "Tl–O": 2.12}, "neighbours": {"Tl": "6 O (2 at 2.12 and 4 at 2.38 Å)", "Cr": "6 O (2 at 2.02 and 4 at 2.04 Å) [CrO₆ octahedron, angles 80 to 100°]", "Pa": "6 O (2 at 2.11, 2 at 2.20 and 2 at 2.24 Å) [PaO₆ octahedron, angles 69 to 107°]", "O1": "1 Tl at 2.12 Å and 2 Pa at 2.24 Å", "O2": "1 Cr at 2.02 Å and 2 Pa at 2.20 Å", "O3": "1 Cr at 2.04 Å, 1 Pa at 2.11 Å and 1 Tl at 2.38 Å"}, "shortest_distances_of_other_pairs_Å": {"Pa–Pa": 3.43, "Tl–Cr": 3.55, "Cr–Pa": 3.8, "Tl–Pa": 3.86}, "lowest_mixture_of_other_formulas": [{"formula": "Pa2O5", "space_group": "R-3m", "share_of_atoms": 0.583, "formation_energy_eV_per_atom": -3.848, "structure_is_from": "our own calculations"}, {"formula": "Tl2CrO4", "space_group": "C2/m", "share_of_atoms": 0.292, "formation_energy_eV_per_atom": -1.543, "structure_is_from": "the Materials Project"}, {"formula": "CrO2", "space_group": "P4_2/mnm", "share_of_atoms": 0.125, "formation_energy_eV_per_atom": -2.185, "structure_is_from": "the Materials Project"}], "energy_above_that_mixture_meV_per_atom": 144}, "structure": {"cell": {"a": 6.813, "b": 6.791, "c": 7.105}, "sites": [["Tl", "2a", 0, 0, 0], ["Cr", "2d", 0, 0, 0.5], ["Pa", "4l", 0, 0.5, 0.2589], ["O", "4i", 0, 0.3127, 0], ["O", "4j", 0, 0.2972, 0.5], ["O", "8o", 0.1911, 0, 0.2798]], "relaxed_in": "r²SCAN", "before_relaxation": {"source": "a calculated one from the Alexandria database", "space_group": "Cmmm", "cell": {"a": 6.919, "b": 6.924, "c": 7.104}, "sites": [["Tl", "2a", 0, 0, 0], ["Cr", "2d", 0, 0, 0.5], ["Pa", "4l", 0, 0.5, 0.2573], ["O", "4i", 0, 0.3157, 0], ["O", "4j", 0, 0.3002, 0.5], ["O", "8o", 0.1925, 0, 0.2763]]}}, "notes_on_the_results": {"notes": ["Through its 6 O, Tl shares edges with 2 Cr, and corners with 8 Pa. Through its 6 O, Cr shares edges with 2 Tl, and corners with 8 Pa. Through its 6 O, Pa shares edges with 2 Pa, and corners with 4 Tl and 4 Cr.", "The formation energy is relative to hcp Tl, antiferromagnetic bcc Cr, tetragonal Pa and O₂ molecules.", "Without a U, the gap in r²SCAN of a compound with moments on an open d shell can be several times too narrow."]}, "run_times": {"relaxation_and_ground_state": ["The learned potential PET-OMat, first guess at the structure, which DFT may not use (12 atoms): 8 s on 4 vCPUs (AMD EPYC).", "r²SCAN single point, 10 runs: from 9 s (12 atoms, 72 k-points, light settings) to 44 s (24 atoms, 32 k-points, spin-polarised, light settings) on 4 vCPUs (Intel Xeon), summing to 4.4 min.", "r²SCAN single point (24 atoms, 128 k-points, spin-polarised): 24 s on 16 vCPUs (Intel Xeon).", "r²SCAN relaxation (12 atoms, 72 k-points, spin-polarised, 8 steps): 14 s on 16 vCPUs (Intel Xeon).", "r²SCAN single point with band energies, 2 runs (24 atoms, 128 k-points, spin-polarised): 31 s (bands at 8 k-points) and 63 s (bands at 45 k-points) on 16 vCPUs (Intel Xeon).", "r²SCAN single point with band energies (24 atoms, 16 k-points, bands at 9 k-points, spin-polarised): 39 s on 4 vCPUs (Intel Xeon).", "r²SCAN+SOC single point with band energies (24 atoms, 16 k-points, bands at 9 k-points): 30 s on 16 vCPUs (Intel Xeon).", "Together these used 64 vCPU-minutes."]}}